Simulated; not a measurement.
{"formula": "Ba2In2O5", "space_group": "Ima2", "property": "point defect", "of": {"defect": "Cl on O's site", "site": ["O", "8c", 0.1371, 0.0537, 0.4742]}, "method": {"name": "r²SCAN supercell at one k-point, searched from several starting structures in PBEsol, relaxed in VASP, given its energies by single points in our DFT code, corrected for its size, and set against HSE06's band edges", "program": "VASP 6.6.1 for the supercells' structures, with our DFT code for their energies, our DFT code for the band edges and the permittivity, and pydefect 0.10.1 for the correction", "known_error": "Twenty donors' levels were 0.15 eV from measured ones on average, but the seven deeper than 0.1 eV were 0.4 off and the worst 1.4; formation energies were 0.5 eV off for Schottky and Frenkel pairs, nearly all in halides, and a like calculation of neutral oxygen vacancies was 0.8 eV off. All those tests but the oxygen vacancies' had VASP's energies for the supercells, and not our DFT code's. The cells weren't relaxed again in our DFT code, which would usually change the energies only slightly."}, "notes": ["The remaining notes are on the crystal's structure and ground state.", "The gap of an oxide of Zn, Cd, In or tetravalent Sn in r²SCAN is often half the real one."], "caution": "Some of these results are doubtful; see the notes after them.", "values": {"host_band_gap_eV": 2.19, "stable_charges": [1, 0, -1], "transition_levels": [{"charges": "+1/0", "above_valence_band_eV": 2.17, "below_conduction_band_eV": 0.02, "kind": "shallow donor"}, {"charges": "0/-1", "above_valence_band_eV": 2.17, "below_conduction_band_eV": 0.01}], "formation_energy_with_fermi_level_at_valence_band_top_eV": {"+1": -0.23, "0": 1.93, "-1": 4.11}, "formation_energy_with_fermi_level_in_mid_gap_eV": 0.86, "growth_for_these_energies": {"favours_the_defect": "most", "chemical_potentials_from_elements_at_0_K_eV": {"Cl": -3.58, "O": -3.16}, "in_equilibrium_with": ["solid BaIn₂O₄ from OQMD", "solid BaIn₇ (structure by analogy)", "solid Ba₂InO₃Cl from the Materials Project"]}}, "structure": {"cell": {"a": 16.709, "b": 6.135, "c": 5.983}, "sites": [["Ba", "8c", 0.1089, 0.0153, 0], ["In", "4a", 0, 0, 0.4952], ["In", "4b", 0.25, 0.5633, 0.0263], ["O", "4b", 0.25, 0.6332, 0.3687], ["O", "8c", 0.0081, 0.7459, 0.2488], ["O", "8c", 0.1371, 0.0537, 0.4742]], "relaxed_in": "r²SCAN", "starting_structure": "a calculated one from the Materials Project"}, "ground_state": {"method": "r²SCAN", "program": "our DFT code", "energy_above_hull_meV_per_atom": 1, "magnetic_order": "none"}, "notes_on_the_results": {"notes": ["Charges from +1 to −1 were calculated, in a supercell of 90 atoms whose images lie 12.6 Å apart. There, at one mean-value k-point, away from Γ, VASP relaxed eleven defect structures with PBEsol, and then, with r²SCAN, the best at each charge that the defect held. A relaxation stops, often at its first step in the second functional, once it is predicted to gain under 4 meV more in the first or 8 meV in the second, and that gain is counted. One that runs out of steps may have up to 50 meV left. The size correction (after Kumagai and Oba) uses a static permittivity of 13.0 to 16.7 by axis. Of three sites it is on the one that is lowest at a charge of +1, by 0.96 and 0.96 eV in PBEsol. Its other charges were started only there, and on another site its levels may differ.", "Aligned by the mean electrostatic potential, HSE06's valence-band top lies 0.57 eV below r²SCAN's, and its conduction-band bottom 0.23 eV above r²SCAN's, whose gap is 1.38 eV with the supercell's settings. Unless it is said below, a deep level stays put while those edges move, so its depth changes by that edge's shift.", "The formation energies and levels are from single points in our DFT code with r²SCAN, at the same k-point, on the structures that VASP relaxed: the perfect cell's and the defect's at charges of +1, 0 and −1. The elements' energies are our DFT code's too, as the chemical potentials are. The structures, the spins, the orbitals that decide which states count and the band masses are VASP's. So are r²SCAN's own gap and band edges above.", "The level (+1/0) is shallow: no deeper state of its electron was found by a search that began in PBEsol, and a hydrogen-like model with a calculated band mass of 0.28 free-electron masses binds it by roughly 0.019 eV.", "At a charge of +1, it has 2 In at 2.43 to 2.83 Å and 3 Ba at 2.95 to 3.33 Å, where O had 2 In at 2.04 to 2.32 Å and 3 Ba at 2.69 to 3.19 Å. At a charge of −1, it has 2 In at 2.48 to 2.83 Å and 3 Ba at 2.92 to 3.27 Å, where O had 2 In at 2.04 to 2.32 Å and 3 Ba at 2.69 to 3.19 Å, and lies 0.3 Å off the site, and one O atom has moved 2.5 Å away from the defect's site.", "These energies put the crystal 1 meV per atom above its competing phases of other formulas, which is within the functional's error, so it is taken as level with them, which narrows the chemical potentials' range or fixes them.", "At a charge of −1 the extra electrons spread widely from each of the search's usual starting structures that settled in PBEsol, whose conduction band lies too low. So four distorted starting structures were relaxed again at a k-point where that band lies 0.65 eV higher. The lowest structure that kept those electrons localised was relaxed in r²SCAN at the usual k-point, and kept them there too.", "Cl₂ and O₂ are taken as no richer than at 1000 K and 1 bar, and all else is at 0 K. With the Fermi level less than 0.23 eV above the valence-band top its energy is below zero, so it would form until it had pushed the Fermi level back.", "The level (0/−1) lies so near the conduction-band bottom that the charge −1 may not be stable. Only the nearest neighbours are listed, so longer bonds may be left out.", "The remaining notes are on the crystal's structure and ground state.", "Learned potentials relaxed some other structures of this formula and put them higher, and DFT didn't calculate them, so one may still be lower."]}, "run_times": {"this_property": ["Our DFT code, r²SCAN single point, 5 runs: from 19 s (18 atoms, 32 k-points) to 1.9 min (90 atoms, 1 k-point, spin-polarised) on 4 vCPUs (Intel Xeon), summing to 5.3 min.", "Our DFT code, HSE06 single point (18 atoms, 64 k-points): 1.8 min on 16 vCPUs (AMD EPYC).", "Our DFT code, r²SCAN single point with band energies (18 atoms, 64 k-points, bands at 4 k-points): 21 s on 4 vCPUs (AMD EPYC).", "Our DFT code, r²SCAN DFPT Γ-point phonons, permittivity and Born charges with their ground state (18 atoms, 72 k-points, further k-points of its own for the field's response): 2.1 min on 16 vCPUs (Intel Xeon).", "pydefect, finite-size charge corrections, 14 runs: 2 to 4 s each on 4 vCPUs (AMD EPYC), summing to 32 s.", "Its runs, timed or not, include those on the perfect crystal, and any on an element, but not those behind its hull of competing phases."]}}